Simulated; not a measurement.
{"formula": "Sr3WO6", "space_group": "R-3", "property": "point defect", "of": {"defect": "Sr on W's site", "site": ["W", "3b", 0, 0, 0.5]}, "method": {"name": "r²SCAN supercell at one k-point, searched from several starting structures in PBEsol, corrected for its size, and set against HSE06's band edges", "program": "VASP 6.6.1, with our DFT code for the band edges and the permittivity, and pydefect 0.10.1 for the correction"}, "notes": ["The band edges are HSE06's, by our DFT code, 4.7 eV apart. Aligned by the mean electrostatic potential, HSE06's valence-band top lies 0.72 eV below r²SCAN's, and its conduction-band bottom 0.42 eV above r²SCAN's, whose gap is 3.59 eV with the supercell's settings. These values leave out spin–orbit coupling, which narrows the ground state's gap by 0.06 eV. Unless it is said below, a deep level stays put while those edges move, so its depth changes by that edge's shift.", "Each charge's spin was chosen at a k-point that splits degenerate levels, and in PBEsol unless another came close there, so a higher one may be the true one. Only the nearest neighbours are listed, so longer bonds may be left out.", "The remaining notes are on the crystal's structure and ground state.", "In a wide-gap oxide of Ti, V, Nb, Ta, Mo or W, the gap in r²SCAN is typically 0 to 15% below the measured edge of absorption, by our tests."], "caution": "Some of these results are doubtful; see the notes after them.", "structure": {"cell": {"a": 9.828, "c": 11.479}, "sites": [["Sr", "18f", 0.0403, 0.2696, 0.2061], ["W", "3a", 0, 0, 0], ["W", "3b", 0, 0, 0.5], ["O", "18f", 0.0256, 0.1707, 0.9013], ["O", "18f", 0.0259, 0.1764, 0.4071]], "relaxed_in": "r²SCAN", "starting_structure": "a calculated one from the Alexandria database"}, "values": {"stable_charges": null, "transition_levels": null}, "ground_state": {"method": "r²SCAN", "program": "our DFT code", "energy_above_hull_meV_per_atom": 22, "magnetic_order": "none"}, "notes_on_the_results": {"notes": ["Charges from +2 to −4 were calculated, in a supercell of 60 atoms whose images lie 9.8 Å apart. There, at one mean-value k-point, away from Γ, VASP relaxed 33 defect structures with PBEsol, and then, with r²SCAN, the best at each charge that the defect held. A relaxation stops, often at its first step in the second functional, once it is predicted to gain under 4 meV more in the first or 8 meV in the second, and that gain is counted. One that runs out of steps may have up to 50 meV left. The size correction (after Kumagai and Oba) uses a static permittivity of 11.9 to 13.5 by axis. Of two sites it is on the one that is lowest at a charge of −4, by 1.15 eV in PBEsol. Its other charges were started only there, and on another site its levels may differ.", "The defect's levels aren't settled, since at a charge of −2 a run didn't finish or didn't settle.", "The study goes on without counting those runs of the defect, so none of the numbers below is settled. As the Fermi level rises through the gap, the defect's charge goes from +1 to −1, then −2, then −3, then −4. (+1/−1) lies 1.08 eV above the valence-band top and 3.65 eV below the conduction-band bottom. It takes more than one electron at once (negative U), and there the charge 0 lies 0.29 eV higher. (−1/−2) lies 1.68 eV above the valence-band top and 3.05 eV below the conduction-band bottom. (−2/−3) isn't settled: it comes out 1.88 eV above the valence-band top and 2.85 eV below the conduction-band bottom, but would move towards the trapped hole's level by as much as that one is too deep. The crossing (−2/−4) doesn't depend on that, and lies 2.23 eV above the valence-band top. (−3/−4) lies 2.58 eV above the valence-band top and 2.15 eV below the conduction-band bottom: its hole traps itself on a single O (one with 4 Sr neighbours). That comes from the closed shell's own orbital, counted from the band edge, which avoids the self-interaction that spreads such a carrier. This level moves with that edge, so HSE06's shift is no part of its depth.", "At a charge of −4, it has 6 O at 2.47 Å, where W had 6 O at 1.94 Å. At a charge of −2, with two unpaired electrons and 91% of the atoms' spin on six O, it has 6 O at 2.40 Å, where W had 6 O at 1.94 Å. At a charge of −1, with one unpaired electron and 72% of the atoms' spin on three O, it has 6 O at 2.35 to 2.44 Å, where W had 6 O at 1.94 Å, and 2 O atoms have moved 0.8 to 1.0 Å off their sites, and two O have formed a bond of 1.48 Å. At a charge of +1, with three unpaired electrons and 87% of the atoms' spin on six O, it has 6 O at 2.28 to 2.49 Å, where W had 6 O at 1.94 Å, and 2 O atoms have moved 0.9 to 1.2 Å off their sites, and two O have formed a bond of 1.37 Å. At a charge of −3 the defect has the trapped hole. 64% of its orbital is on one O, with 18% on another O nearby. The first O's 4 bonds to Sr, of 2.26 to 2.47 Å, lengthen by between 0.01 and 0.13 Å.", "Formation energy, not settled: 3.65 eV with the Fermi level in mid-gap (5.01 eV at the valence-band top and −5.61 eV at the conduction-band bottom), under the conditions of growth that favour the defect most, with chemical potentials, counted from the elements at 0 K, of −4.85 eV for Sr and −8.56 eV for W, in equilibrium with O₂ gas at 1000 K and 1 bar and solid SrO from the Materials Project. Under the conditions that favour it least, it costs 5.71 eV more. Where the energy is below zero, the defect would form until it had moved the Fermi level.", "At a charge of −3 the defect can capture an electron from the conduction-band bottom, which frees 2.15 eV. Its luminescence isn't settled, since its levels aren't, so these numbers are only for information. The atoms then move, by 2.4 amu^½ Å in mass-weighted distance, and give 0.78 eV to phonons, so the emission peaks at 1.37 eV. Of that relaxation, 0.34 eV is the correction for the cell's size, mostly for the ions' polarisation beyond it. The motion and its forces are only those within the cell. By the forces that set off that motion, the phonons' mean energy is 46 meV, and so the Huang–Rhys factor is 17. That makes the band 0.44 eV wide at half its height in the cold, and 0.53 eV at 300 K. The two states' parabolas cross 0.61 eV up, which is the classical barrier to capture without light. Any error in HSE06's gap passes into these energies.", "At a charge of −2 and −4 at least one starting structure didn't settle, or rearranged the whole cell, and is left out. The spin isn't settled, since with three unpaired electrons the charge of −1 lies only about 0.03 eV higher than with one.", "The remaining notes are on the crystal's structure and ground state.", "The crystal lies 22 meV per atom above another structure of this formula, one from the Materials Project in space group P1."], "on_the_method": {"known_error": "This sort of defect wasn't checked systematically, but donors' levels deeper than 0.1 eV were 0.4 eV from measured ones on average, and anion vacancies' 0.6 eV; formation energies were 0.5 eV off for Schottky and Frenkel pairs, nearly all in halides, and a like calculation of neutral oxygen vacancies was 0.8 eV off."}}, "run_times": {"this_property": ["Our DFT code, r²SCAN single point (20 atoms, 32 k-points): 9 s on 4 vCPUs (Intel Xeon).", "Our DFT code, HSE06 single point with band energies (20 atoms, 3×3×3 k-mesh, bands at 1 k-point): 35 s on 16 vCPUs (AMD EPYC).", "Our DFT code, r²SCAN single point with band energies (20 atoms, 54 k-points, bands at 4 k-points): 16 s on 4 vCPUs (Intel Xeon).", "Our DFT code, r²SCAN DFPT Γ-point phonons, permittivity and Born charges with their ground state (20 atoms, 32 k-points, further k-points of its own for the field's response): 34 s on 16 vCPUs (AMD EPYC).", "pydefect, finite-size charge corrections, 38 runs: 2 to 3 s each on 4 vCPUs, summing to 77 s.", "Its runs, timed or not, include those on the perfect crystal, and any on an element, but not those behind its hull of competing phases."]}}